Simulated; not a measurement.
{"material": "amorphous AlScO₃ on GaN", "family": "amorphous insulators on GaN and silicon carbide", "design": {"channel": "GaN", "host": "Sc", "guest": "Al", "share": 0.5, "nitrogen": 0}, "what": "one cell of amorphous AlScO₃", "formula": "Al23Sc23O69", "method": "Quenched from the melt with the learned potential PET-MAD, which also gave the vibrations, and relaxed with its cell in r²SCAN (our DFT code). The gap with vibrations is from one snapshot, so its difference from the gap at rest is noisy. A gap is at Γ. It passes over one filled level for every 20 anions, and up to as many empty ones that are spread over fewer than ten atoms. Our DFT code is version 0.2.0, and VASP is version 6.6.1, in our patched build r10. PET-MAD gives forces in two ways, as the gradient of its energy and by a quicker direct prediction, which needn't agree with it. This cell was quenched with the gradient, and the glasses in the method's own check against measurements with the direct forces. The optical permittivity is from r²SCAN in VASP.", "check_against_measurements": {"summary": "Barriers for holes were compared with 18 photoemission values from three groups, mostly of simple oxides on GaN. A change of insulator within one group's values was 0.63 eV off, against 1.03 eV for predicting no change, but among the metal oxides alone it was hardly better than predicting no change. Barriers for electrons failed the same check (1.6 eV off, no better than no change), and oxynitrides, the interface's own dipole and the other properties are unchecked.", "properties": {"barrier for holes": {"bar": "missed, with an error in a change of 0.63 eV, where 0.5 was allowed and predicting no change gives 1.03", "least_change_taken_as_resolved": "0.65 eV"}}, "failed": {"barrier for electrons": "an error in a change of 1.63 eV, against a bar of 0.50 and 1.60 for predicting no change"}}, "known_limit": "Against 12 measured cases on GaN and SiC, ten of this method's conduction edges were within about 0.8 eV, as often high as low. MgO's was about 3 eV too low, and that of an oxide of Al and Ti 1.5 eV too high. So a change in the barrier for electrons between insulators was no better than predicting none.", "caveats": ["By our own rule, a cell is partly crystallised if its cations' strongest Bragg peak is over half a perfect crystal's. Glassy ones have 0.15 to 0.4 of it, and some lie between.", "The hybrid's gaps of these glasses can miss those of real films by about 2 eV either way. Silica's is 9.9 eV against a measured 8.9 (Afanas'ev and Stesmans, 2000), and MgO's barriers on GaN are 2.3 eV for holes and 0.1 for electrons, against a measured 1.2 and 2.8 (Supardan and colleagues, 2019)."], "quench_ps": 13.8, "partly_crystallised": false, "density_g_cm3": 3.223, "optical_permittivity_zz": 3.38, "gap_ev": {"r2scan": 4.494, "hse06": 5.621, "dielectric_dependent_pbe0": 6.81, "dielectric_dependent_pbe0_with_vibrations": 6.609}, "cations": {"Al": {"anions_around": 4.261, "median_bond_angstrom": 1.772}, "Sc": {"anions_around": 5.609, "median_bond_angstrom": 2.095}}, "largest_force_left_ev_angstrom": 0.046, "structure_from_learned_potential": {"lattice_angstrom": [[11.246, 0.0, 0.0], [0.0, 11.246, 0.0], [0.0, 0.0, 11.246]], "sites_fractional": [["O", 0.7456, 0.3232, 0.4489], ["O", 0.1164, 0.3548, 0.93], ["O", 0.2482, 0.9226, 0.4821], ["O", 0.3785, 0.2348, 0.5737], ["Al", 0.5905, 0.0403, 0.4529], ["Al", 0.972, 0.7552, 0.7345], ["Al", 0.6297, 0.5163, 0.0454], ["Al", 0.3738, 0.0053, 0.2793], ["O", 0.9806, 0.7089, 0.5848], ["Sc", 0.9811, 0.6704, 0.0035], ["O", 0.8874, 0.2777, 0.9761], ["Sc", 0.6875, 0.0565, 0.1767], ["Sc", 0.6716, 0.1561, 0.725], ["O", 0.4894, 0.0488, 0.1842], ["Al", 0.0058, 0.2721, 0.8662], ["Sc", 0.3775, 0.0385, 0.8752], ["Al", 0.6952, 0.4438, 0.5344], ["O", 0.3472, 0.7437, 0.7671], ["O", 0.95, 0.5676, 0.393], ["Al", 0.0865, 0.1687, 0.6416], ["O", 0.5879, 0.144, 0.5682], ["Al", 0.8544, 0.6387, 0.5163], ["O", 0.3917, 0.2957, 0.1683], ["Al", 0.5173, 0.2775, 0.5254], ["O", 0.4705, 0.7124, 0.5313], ["O", 0.337, 0.4899, 0.6514], ["Al", 0.3838, 0.3833, 0.2965], ["Sc", 0.6765, 0.3146, 0.2794], ["O", 0.0944, 0.4803, 0.5969], ["O", 0.92, 0.3745, 0.7792], ["O", 0.9872, 0.8731, 0.9987], ["O", 0.9006, 0.895, 0.7518], ["O", 0.8431, 0.348, 0.2221], ["Al", 0.3248, 0.0829, 0.543], ["O", 0.899, 0.9537, 0.4721], ["O", 0.7825, 0.7246, 0.4055], ["O", 0.8962, 0.6692, 0.8384], ["O", 0.0015, 0.519, 0.1078], ["O", 0.6326, 0.2231, 0.1306], ["Sc", 0.1483, 0.2222, 0.3078], ["Sc", 0.0827, 0.9957, 0.4173], ["Sc", 0.5078, 0.4189, 0.7969], ["O", 0.1493, 0.7334, 0.0869], ["Sc", 0.2482, 0.3571, 0.5596], ["O", 0.253, 0.4553, 0.0988], ["O", 0.5161, 0.4255, 0.9967], ["O", 0.8505, 0.7036, 0.1375], ["O", 0.2471, 0.7024, 0.5655], ["Sc", 0.8507, 0.178, 0.4618], ["O", 0.9968, 0.1452, 0.3591], ["Sc", 0.1826, 0.9023, 0.1391], ["Al", 0.4818, 0.1841, 0.1074], ["Sc", 0.0491, 0.9653, 0.864], ["O", 0.6448, 0.8966, 0.4788], ["O", 0.8135, 0.1037, 0.6315], ["O", 0.6669, 0.5015, 0.2038], ["O", 0.8649, 0.0925, 0.1369], ["O", 0.7443, 0.5048, 0.9387], ["Sc", 0.2375, 0.8619, 0.6551], ["Al", 0.3852, 0.6414, 0.6468], ["O", 0.7628, 0.9074, 0.2567], ["Sc", 0.225, 0.7407, 0.9131], ["O", 0.4594, 0.8981, 0.9406], ["Al", 0.9123, 0.2414, 0.1302], ["O", 0.5793, 0.3844, 0.6201], ["O", 0.6317, 0.5521, 0.4425], ["O", 0.69, 0.9225, 0.0508], ["O", 0.1129, 0.8178, 0.7765], ["Sc", 0.7207, 0.6546, 0.7863], ["O", 0.8336, 0.4931, 0.5909], ["O", 0.3559, 0.6698, 0.0091], ["O", 0.5708, 0.73, 0.3065], ["Sc", 0.1068, 0.6156, 0.4777], ["Al", 0.7954, 0.3705, 0.8831], ["O", 0.5365, 0.5898, 0.775], ["O", 0.4199, 0.5329, 0.2667], ["Al", 0.1066, 0.408, 0.0745], ["O", 0.3431, 0.4012, 0.8657], ["O", 0.0289, 0.134, 0.8031], ["O", 0.2164, 0.9558, 0.9536], ["O", 0.4343, 0.0401, 0.4232], ["Al", 0.5641, 0.5748, 0.3033], ["Al", 0.7835, 0.8777, 0.4051], ["Sc", 0.3326, 0.7664, 0.4099], ["Al", 0.959, 0.4041, 0.6282], ["Al", 0.9078, 0.982, 0.6277], ["Al", 0.3694, 0.3652, 0.0172], ["O", 0.7253, 0.6897, 0.6126], ["O", 0.328, 0.8575, 0.2452], ["O", 0.5964, 0.668, 0.0417], ["Sc", 0.8772, 0.5369, 0.2343], ["Al", 0.6139, 0.9275, 0.9146], ["O", 0.0463, 0.9109, 0.2546], ["O", 0.5863, 0.0569, 0.8351], ["Sc", 0.6797, 0.769, 0.1595], ["O", 0.5105, 0.3292, 0.3764], ["O", 0.3258, 0.0182, 0.6929], ["O", 0.4027, 0.1911, 0.9725], ["O", 0.1853, 0.1553, 0.5009], ["O", 0.2157, 0.6552, 0.3374], ["Al", 0.6248, 0.7231, 0.4834], ["Sc", 0.1944, 0.4563, 0.7955], ["O", 0.0634, 0.0101, 0.6154], ["O", 0.1647, 0.292, 0.7043], ["O", 0.0664, 0.2779, 0.1554], ["Sc", 0.9079, 0.916, 0.1476], ["O", 0.1264, 0.6004, 0.8825], ["O", 0.2326, 0.0727, 0.2592], ["Sc", 0.2802, 0.6229, 0.1623], ["Sc", 0.4853, 0.7193, 0.9011], ["O", 0.6709, 0.3061, 0.8179], ["O", 0.6456, 0.798, 0.8373], ["O", 0.9739, 0.2612, 0.5682], ["O", 0.6913, 0.1152, 0.3532], ["O", 0.2491, 0.3624, 0.3731]]}, "structure_after_r2scan": {"lattice_angstrom": [[11.287, 0.081, 0.025], [0.081, 11.472, 0.019], [0.025, 0.019, 10.977]], "sites_fractional": [["O", 0.7375, 0.32, 0.4532], ["O", 0.113, 0.3602, 0.9306], ["O", 0.2374, 0.9035, 0.4722], ["O", 0.3854, 0.2461, 0.5853], ["Al", 0.5904, 0.041, 0.4579], ["Al", 0.9698, 0.76, 0.735], ["Al", 0.626, 0.5156, 0.0409], ["Al", 0.373, 0.0019, 0.286], ["O", 0.978, 0.7075, 0.5851], ["Sc", 0.9821, 0.6726, 0.0074], ["O", 0.8888, 0.2801, 0.9779], ["Sc", 0.6858, 0.0559, 0.1763], ["Sc", 0.6755, 0.1533, 0.7298], ["O", 0.489, 0.0489, 0.1907], ["Al", 0.0084, 0.2745, 0.8648], ["Sc", 0.3784, 0.0349, 0.8779], ["Al", 0.6969, 0.4457, 0.5347], ["O", 0.3488, 0.75, 0.7666], ["O", 0.9498, 0.5681, 0.3928], ["Al", 0.0873, 0.1718, 0.6394], ["O", 0.586, 0.1461, 0.573], ["Al", 0.8535, 0.6382, 0.516], ["O", 0.391, 0.2951, 0.1691], ["Al", 0.5241, 0.2823, 0.5285], ["O", 0.472, 0.7105, 0.5295], ["O", 0.3381, 0.4921, 0.6541], ["Al", 0.3826, 0.3859, 0.2965], ["Sc", 0.6728, 0.3144, 0.2766], ["O", 0.0959, 0.4809, 0.5989], ["O", 0.9186, 0.3726, 0.7764], ["O", 0.9862, 0.8732, 0.9952], ["O", 0.9015, 0.8993, 0.7504], ["O", 0.8426, 0.3438, 0.2291], ["Al", 0.3362, 0.1016, 0.5559], ["O", 0.9025, 0.9488, 0.4693], ["O", 0.7826, 0.7274, 0.4049], ["O", 0.8942, 0.6757, 0.8412], ["O", 0.0038, 0.5196, 0.1115], ["O", 0.6285, 0.2196, 0.1295], ["Sc", 0.1533, 0.219, 0.3123], ["Sc", 0.0862, 0.9921, 0.4137], ["Sc", 0.5007, 0.4231, 0.7941], ["O", 0.1487, 0.734, 0.0864], ["Sc", 0.25, 0.362, 0.5628], ["O", 0.2517, 0.4522, 0.1004], ["O", 0.5119, 0.4275, 0.9942], ["O", 0.8465, 0.6933, 0.1366], ["O", 0.2496, 0.6963, 0.5678], ["Sc", 0.8529, 0.1816, 0.4565], ["O", 0.0017, 0.1431, 0.358], ["Sc", 0.1878, 0.8994, 0.1385], ["Al", 0.4784, 0.1809, 0.11], ["Sc", 0.051, 0.9668, 0.8604], ["O", 0.6444, 0.8981, 0.48], ["O", 0.8162, 0.1066, 0.6265], ["O", 0.6636, 0.4943, 0.2002], ["O", 0.8638, 0.0967, 0.1388], ["O", 0.7391, 0.5018, 0.9297], ["Sc", 0.2418, 0.8603, 0.6498], ["Al", 0.3918, 0.6403, 0.6515], ["O", 0.7648, 0.9067, 0.2547], ["Sc", 0.2226, 0.7407, 0.9098], ["O", 0.4617, 0.8976, 0.9471], ["Al", 0.9143, 0.2414, 0.1345], ["O", 0.5793, 0.3919, 0.6212], ["O", 0.6372, 0.5524, 0.4388], ["O", 0.694, 0.9233, 0.0477], ["O", 0.1126, 0.8192, 0.7707], ["Sc", 0.7202, 0.6527, 0.7905], ["O", 0.8351, 0.4929, 0.5884], ["O", 0.3539, 0.6677, 0.0074], ["O", 0.5735, 0.7258, 0.3034], ["Sc", 0.1067, 0.618, 0.48], ["Al", 0.7939, 0.3674, 0.8808], ["O", 0.5264, 0.5938, 0.7707], ["O", 0.4191, 0.5327, 0.2675], ["Al", 0.1055, 0.4073, 0.0793], ["O", 0.3388, 0.3967, 0.8642], ["O", 0.0302, 0.1362, 0.8057], ["O", 0.2171, 0.9515, 0.9518], ["O", 0.4314, 0.0408, 0.4334], ["Al", 0.5637, 0.5738, 0.3], ["Al", 0.7839, 0.8773, 0.4071], ["Sc", 0.3315, 0.7583, 0.4069], ["Al", 0.9609, 0.4047, 0.624], ["Al", 0.9101, 0.9861, 0.6246], ["Al", 0.3682, 0.3637, 0.0174], ["O", 0.7236, 0.6853, 0.6135], ["O", 0.3332, 0.8578, 0.2448], ["O", 0.5979, 0.6655, 0.0398], ["Sc", 0.8741, 0.534, 0.2349], ["Al", 0.6137, 0.9248, 0.9118], ["O", 0.0487, 0.9129, 0.2503], ["O", 0.5843, 0.0525, 0.8335], ["Sc", 0.6832, 0.7693, 0.1565], ["O", 0.5089, 0.3307, 0.3765], ["O", 0.3262, 0.0179, 0.6928], ["O", 0.4005, 0.1862, 0.9724], ["O", 0.195, 0.1568, 0.5042], ["O", 0.2124, 0.6536, 0.334], ["Al", 0.6255, 0.7219, 0.4799], ["Sc", 0.1903, 0.46, 0.7963], ["O", 0.063, 0.0175, 0.6138], ["O", 0.1603, 0.2937, 0.7056], ["O", 0.0669, 0.2787, 0.1589], ["Sc", 0.9089, 0.9258, 0.1452], ["O", 0.1251, 0.6036, 0.8806], ["O", 0.2328, 0.0689, 0.2613], ["Sc", 0.2749, 0.617, 0.1597], ["Sc", 0.4834, 0.7235, 0.9019], ["O", 0.6711, 0.301, 0.819], ["O", 0.6431, 0.7966, 0.8346], ["O", 0.9769, 0.2651, 0.5612], ["O", 0.6911, 0.1132, 0.3556], ["O", 0.2489, 0.3628, 0.3747]]}, "run_times": ["r²SCAN and HSE06 on the channel's crystal in our DFT code (4 atoms): 11 s on 16 vCPUs (Intel Xeon).", "melt and quench of the insulator on the channel with PET-MAD, 10 runs (297 atoms): 709 to 1,213 s each on 16 vCPUs (AMD EPYC, Intel Xeon).", "r²SCAN relaxation of the stack in our DFT code, 10 runs (387 atoms): 383 to 1,516 s each on 16 vCPUs (AMD EPYC, Intel Xeon).", "melt, quench and vibrations of the glass with PET-MAD, on its energy's gradient, 6 runs (115 atoms): 4,262 to 4,514 s each on 4 vCPUs (AMD EPYC).", "r²SCAN relaxation of the glass in our DFT code, 6 runs (115 atoms): 136 to 219 s each on 16 vCPUs (AMD EPYC, Intel Xeon).", "levels of the glass in our DFT code, once with HSE06 and twice with dielectric-dependent PBE0, 6 runs (115 atoms): 196 to 731 s each on 16 vCPUs (AMD EPYC, Intel Xeon)."]}